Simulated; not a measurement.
{"material": "amorphous In₄₇Sn₃₁Ga₂₂ oxide", "family": "amorphous oxide semiconductors", "design": {"base": "In", "second": "Sn", "second_percent": 31, "third": "Ga", "third_percent": 22, "fourth": null, "fourth_percent": 0}, "nominal_atomic_percent": {"Ga": 8.29, "In": 17.7, "O": 62.34, "Sn": 11.68}, "method": "The learned potential PET-MAD-S 1.6 cooled 6 melts of about 100 atoms (starting temperature 3700 to 4200 K) at 82 to 92 K/ps, with its pressure corrected to DFT's, to 45% of their starting temperature, and then to 300 K in a few ps. r²SCAN+rVV10 then relaxed each glass's atoms and volume at 0 K. Springs kept the hot anions from pairing. So fast a quench leaves more disorder than a real glass has, and the composition may really crystallise or unmix. VASP then calculated the cells in r²SCAN+rVV10 at one k-point, without spin. A cell counts as relaxed if no force is over 0.15 eV/Å. A learned potential proposes how the ions follow a strain or a field, and directions in which it slides are pinned. That can leave one cell's modulus a fifth too high. The moduli are Voigt's averages, an upper bound. Neighbours are counted within 1.32 times the cation's usual distance to its three nearest anions, and their means are over the cations. The mean bond length averages each kind of bond's median. The formation energy is from the elements' crystals and molecules, whose runs had their own cutoff and k-meshes, with no correction. The electrons' responses are plain r²SCAN's. ε∞ is from our DFT code, by perturbation theory on a 3×3×3 mesh, with the cells as VASP had relaxed them. The ions' part of κ is VASP's, with Born charges from a finite field at one k-point. The spectrum is VASP's, of independent electrons on a 3×3×3 mesh, with the empty bands raised by HSE06's shift. Tauc's line is fitted where α is 30,000 to 200,000 per cm, and no gap is given where it ends well below the cells' lowest transitions. The index is at 633 nm, from our DFT code's ε∞, with that spectrum's dispersion.", "check_against_measurements": {"summary": "Against measurements on dense films and bulk glasses of oxides and oxynitrides, this method's mean error, and its root-mean-square error in a change, were: density 1% low and 5% (45 cases); Young's modulus 18% low and 21% (29 cases); index 1% high and 3% (34 cases); dielectric constant κ 3% low and 37% (76 cases); Tauc gap 13% low and 23% (31 cases, and 1 with no value). Over amorphous materials of all sorts, they were 1% high and 2% for 50 bond lengths, and 1% high and 13% for 53 coordination numbers. No formation energy or thermal conductivity was compared. Those cases had ε∞ from VASP's finite field at one k-point, so the index and κ with our DFT code's ε∞ haven't been compared with measurements.", "properties": {"density": {"bar": "met", "least_change_taken_as_resolved": "12%"}, "Young's modulus": {"bar": "missed, with an error in a change of 21% (23% among films), against a bar of 11% and 64% for predicting no change", "least_change_taken_as_resolved": "26%"}, "refractive index": {"bar": "missed, with an error in a change of 4.1% among films, against a bar of 3.5% and 19% for predicting no change", "least_change_taken_as_resolved": "7%"}, "dielectric constant κ": {"bar": "missed, with an error in a change of 37% (45% among films), against a bar of 15% and 90% for predicting no change", "least_change_taken_as_resolved": "57%"}, "mean bond length": {"bar": "missed, with an error in a change of 2.7% among films, against a bar of 2% and 22% for predicting no change", "least_change_taken_as_resolved": "4%"}, "mean coordination number": {"bar": "missed, with an error in a change of 13% (15% among films), against a bar of 10% and 69% for predicting no change", "least_change_taken_as_resolved": "17%"}}}, "density_g_per_cm3": {"mean": 6.554, "standard_error": 0.028, "cells": 6}, "youngs_modulus_gpa": {"mean": 119.043, "standard_error": 2.18, "cells": 6}, "refractive_index": {"mean": 2.135, "standard_error": 0.002, "cells": 4}, "static_dielectric_constant": {"mean": 14.553, "standard_error": 0.499, "cells": 4}, "mean_coordination": {"mean": 5.535, "standard_error": 0.033, "cells": 6}, "mean_bond_length_angstrom": {"mean": 2.082, "standard_error": 0.003, "cells": 6}, "formation_energy_ev_per_atom": {"mean": -1.826, "standard_error": 0.005, "cells": 6}, "reuss_lower_bound_on_youngs_modulus_gpa": 109.477, "neighbours": {"Ga": {"O": {"number": 4.88, "median_distance_angstrom": 1.918}}, "In": {"O": {"number": 5.745, "median_distance_angstrom": 2.162}}, "O": {"Ga": {"number": 0.652, "median_distance_angstrom": 1.918}, "In": {"number": 1.628, "median_distance_angstrom": 2.162}, "Sn": {"number": 1.064, "median_distance_angstrom": 2.061}}, "Sn": {"O": {"number": 5.686, "median_distance_angstrom": 2.061}}}, "notes_on_the_results": {"remarks": ["HSE06's highest filled and lowest empty levels at Γ, which may be a defect's, lie 2.44, 2.01, 2.19, 2.18 eV apart in the cells. It puts the six levels on each side of the gap 1.11 eV further apart, on average, than r²SCAN does.", "No Tauc gap is given, since the fitted line ends below the cells' lowest transitions.", "The cells' own indices are 2.136, 2.128, 2.138, 2.139, and those cells' mean density is 6.568 g/cm³."]}, "run_times": ["r²SCAN response to a field in our DFT code, 4 runs (98 to 101 atoms): 28 to 30 s each on one H100."]}